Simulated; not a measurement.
{"formula": "GdAuIn", "space_group": "P-62m", "property": "orbital make-up of the electronic states", "method": {"name": "r²SCAN, with Löwdin's projections of the states", "program": "our DFT code", "known_error": "In our tests on 61 crystals, our DFT code and VASP agreed within 0.05 eV on a centre and 1 point on a share nine times in ten, but another choice of orbitals often changes a share by 10 to 60% of itself, and typically moves a centre by 0.1 eV, or by 0.3 for an early metal's d and 0.7 for a metal's p."}, "notes": ["Our DFT code projects the states on free atoms' orbitals, made orthogonal by Löwdin's method, and our own script averages over energy, so counts and shares are approximate.", "A shell's centre is the mean energy of the middle 80% of its filled states, over all its element's atoms, and its marks are the means around their 10% and 90% points. Its count includes its share of the bonds, so a formally empty shell has one too.", "r²SCAN puts Gd's filled 4f states about 3 eV too high, and its empty ones too low.", "Energies are from the Fermi level, and states are counted down to −12 eV, or −17 for Gd 5d, In 5s and In 5p. A shell may have gaps between its marks, so its centre is a mean and needn't be a level. Weight in a distant band can pull a mark far out, and the centre too.", "Densities of states are of both spins, and are converged to about 5%, except beside narrow peaks and in dips. Those at the Fermi level are averaged over about 0.1 eV, so beside a steep edge they take in its tail.", "The rest of the states lies in shells that aren't named, such as most elements' outer s, or in no orbital, as between the atoms. Most metals' empty p shells aren't projected on, so their neighbours' counts and shares take in part of that weight.", "The d shell of Gd is wide enough to take in part of the neighbours' states, so its weight in the filled states and at the Fermi level can be too high.", "These states are calculated without spin–orbit coupling, which would split Au 5d, Gd 4f and In 5p.", "The remaining notes are on the crystal's structure and ground state.", "r²SCAN can choose the wrong magnetic order in a metal."], "values": {"filled_shells": {"Gd 5d": {"electrons_per_atom": 2.1, "centre_eV": -2.57, "lower_mark_eV": -6.2, "upper_mark_eV": -0.4}, "Gd 4f": {"electrons_per_atom": 7.1, "centre_eV": -5.81, "lower_mark_eV": -5.9, "upper_mark_eV": -5.6}, "Au 5d": {"electrons_per_atom": 9.5, "centre_eV": -5.24, "lower_mark_eV": -6.0, "upper_mark_eV": -4.5}, "In 5s": {"electrons_per_atom": 1.2, "centre_eV": -5.95, "lower_mark_eV": -8.3, "upper_mark_eV": -2.3}, "In 5p": {"electrons_per_atom": 2.4, "centre_eV": -2.73, "lower_mark_eV": -6.3, "upper_mark_eV": -0.5}}, "states_at_the_fermi_level_per_eV_per_atom": 0.37, "mean_states_per_eV_per_atom_in_ranges_from_the_fermi_level": {"−1.5 to 0 eV": 0.54, "−0.3 to 0 eV": 0.4, "0 to 0.3 eV": 0.35, "0 to 1.5 eV": 1.9}, "shares_at_the_fermi_level_percent": {"Gd 5d": 49, "In 5p": 26, "Au 5d": 5, "Gd 4f": 3, "In 5s": 2, "the rest": 16}, "states_at_the_fermi_level_per_eV_per_atom_of_its_element": {"Gd 5d": 0.54, "Gd 4f": 0.029, "Au 5d": 0.053, "In 5s": 0.021, "In 5p": 0.29}}, "structure": {"cell": {"a": 7.729, "c": 4.05}, "sites": [["Gd", "3f", 0.4074, 0, 0], ["Au", "1a", 0, 0, 0], ["Au", "2d", "1/3", "2/3", 0.5], ["In", "3g", 0.7427, 0, 0.5]], "relaxed_in": "r²SCAN", "starting_structure": "a measured one from the Crystallography Open Database"}, "ground_state": {"method": "r²SCAN", "program": "our DFT code", "energy_above_hull_meV_per_atom": 0, "magnetic_order": "antiferromagnetic"}, "notes_on_the_results": {"notes": ["Within 1.5 eV of the Fermi level the density of states, per eV and atom and averaged over about 0.1 eV, is highest (8.83) at +1.35 eV. It stays above half of that from +1.23 to +1.48 eV. Within 1.5 eV of the Fermi level it is lowest (0.29) at +0.35 eV."]}, "run_times": {"this_property": ["Our DFT code, r²SCAN single point with density of states (18 atoms, 6×6×6 k-mesh, 10×10×10 k-mesh for the density of states, spin-polarised): 4.6 min on 16 vCPUs (AMD EPYC)."]}}